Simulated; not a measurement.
{"reaction": "[SiO₂(OH)₂]²⁻ + C₆H₆O₃ ⇌ [SiO₂(C₆H₅O₃)(OH)]²⁻ + H₂O", "what": "Exchange of hydroxide, oxide or water for C₆H₆O₃, to give Si(IV) with 1 × maltolate, at a net charge of −2", "ligand": {"name": "maltolate", "as_a_neutral_molecule": "C₆H₆O₃", "SMILES_without_its_movable_protons,_and_with_its_donors_numbered": "Cc1occc(=[O:1])c1[O-:2]"}, "about": "An equilibrium in water at 25 °C and infinite dilution, of the sort that decides what wet etches, cleans and polishes dissolve and keep in solution. A complex here has one central atom, and is given in its lowest form found, with whatever number of bound waters that has. Ions and ligands are crossed to fill series, so many of these species would really precipitate, polymerise or react further, or form too slowly to be seen, and none of that is considered.", "series": ["Exchange of hydroxide, oxide or water for C₆H₆O₃, to give M(IV) with 1 × maltolate, at a net charge of −2", "Exchange of hydroxide, oxide or water for L, with a charge of 0, to give Si(IV) with 1 × L, at a net charge of −2", "Exchange of hydroxide, oxide or water for C₆H₆O₃, to give Si(IV) with n × maltolate, at a net charge of −2", "Exchange of hydroxide, oxide or water for C₆H₆O₃, to give Si(IV) with 1 × maltolate, at a net charge of q"], "method": {"solvent": "There are two models of the water, both inside a continuum. The fuller one gives each solute 12 explicit outer waters, beyond any that are bound to its centre. The other has no outer waters. The continuum has no hydrogen bonds, and hydrates small or highly charged ions too weakly, so without outer waters a reaction that neutralises charge is often too favourable by many powers of ten.", "structures": "The learned potential OrbMol-v2, with a cheap continuum and corrections from DFT, searched the number of bound waters, the donors, the protons' places, the shape and the conformation. The lowest forms were then relaxed in B3LYP-D4 by PySCF, in C-PCM water with SMD's radii, with def2-SVP on H to F, def2-TZVP on heavier atoms (less the main groups' f functions), and diffuse functions on N, chalcogens and halogens. They were ranked by their free energy in ωB97M-V, the main method, less 8 kJ/mol for each bound water, which is our estimate of its gain from outer waters. The lowest was given outer waters, as were any close second and any likely form with one or two more bound waters, which may last only among outer ones. The lowest of those was then taken, by that method and the potential's vibrations, or by DFT's own where those were in doubt. It's used in every method. The model with no outer waters uses the form from which that cluster was begun, which needn't be its own lowest. Except under its clusters, a species is described below as it is with no outer waters.", "outer_waters": "The learned potential searched about 250 arrangements of the outer waters on that form, and B3LYP-D4 relaxed the whole of the likeliest cluster in which the solute keeps its protons and ligands. Its vibrations are from one-sided differences of DFT's forces, less the potential's estimate of their anharmonic error. A solute X has the chemical potential of X(H₂O)₁₂, less that of (H₂O)₁₂ at a twelfth of the liquid's concentration. One minimum so stands for the liquid's many arrangements. Bound waters may come off as it relaxes, which leaves more than 12 outer ones, and those further ones are subtracted at water's own chemical potential. The solute's conformation isn't searched again among the waters, so it may keep an inner hydrogen bond that they would really open. A free ligand, or an ion with only water's ligands, usually has the mean of two or three independent searches. Any CCSD(T) value with outer waters is ωB97M-V's, plus what CCSD(T) changes in the reaction without them, in which each proton is for this counted as H₃O⁺ less H₂O. There is none if a species has another form among the waters.", "free_energies": "All methods share the terms for nuclear motion: a rigid rotor with B3LYP-D4's unscaled harmonic vibrations, from differences of its forces, with Grimme's free-rotor entropy for modes under about 100 cm⁻¹. Small imaginary wavenumbers, which waters' nearly free turns often give, count as real. The terms include the spin's multiplicity and the symmetry number, which for a complex and its clusters is that of its donors on the nearest ideal polyhedron, halved if it's chiral and its ligand isn't. A linear complex has the whole molecule's, if that is larger. Other forms, conformers and orbital degeneracy aren't counted. Solutes are at 1 mol/L, and water is the pure liquid.", "energies": "Final energies are single points by PySCF, in the def2-TZVPD basis with density fitting, in SMD's continuum of water at 25 °C, with SMD18's radii for Br and I and at least 2 Å for each metal. Elements past Kr have def2's scalar-relativistic core potentials, and there is no other relativity, no spin–orbit coupling and no counterpoise correction. The second continuum is C-PCM, with 1.2 times the van der Waals radii (1.32 Å for H, and at least 2.4 Å for metals) and no surface tensions. The values in a vacuum are on the same structures. There most ions with two or more negative charges don't bind their last electrons, which only the basis holds in. CCSD(T) is a composite estimate of its basis limit in a vacuum, with ωB97M-V's solvation energy added: Hartree–Fock in quadruple zeta, MP2's correlation extrapolated from triple and quadruple zeta (both by PySCF), and Psi4's DLPNO-CCSD(T) less its local MP2 in triple zeta, with its normal cut-offs, but for a tight one on pairs and looser ones on triples. The bases are jun-cc-pV(n+d)Z for H, B to F and Al to Cl, cc-pwCVnZ for the d block, and aug-cc-pwCVnZ less its highest diffuse shell for the heavier p block, with core potentials from Cu on. The d block's outer cores and the heavier p block's d shells are correlated, and other cores are frozen. On 14 small reactions of ours, the local approximation was 0.014 eV (0.6% of their mean size) from canonical CCSD(T) on average, and at most 0.04 eV (3%), and bound every complex a little too weakly.", "water": "With outer waters, a water molecule's chemical potential is the step from (H₂O)₁₂ to (H₂O)₁₃, by the means of about 16 searches of each. Without them, it's that of one molecule in the continuum, at 55.34 mol/L.", "properties": "Charges, spins and Wiberg's bond orders are of ωB97M-V's orbitals in SMD, in intrinsic atomic orbitals that are built on the free atoms' Hartree–Fock orbitals. The frontier levels are that calculation's too, where the lowest empty one is often a diffuse state, and the dipole is about the centre of mass.", "tests": "Of 464 species that were searched again with twice the starts, 13 came out over 14 kJ/mol lower with outer waters, which is 2.5 powers of ten in a constant, and 13 as much higher. The largest fall was 25 kJ/mol. Of 925 searches of outer waters on ions that had several, 1 ended over 25 kJ/mol above their middle one, or the lower of two. Such a stray is left out, but wouldn't be noticed in a complex with a ligand, which nearly always has only one. In 189 reactions with no outer waters, ωB97M-V/def2-QZVPPD was 2.9 kJ/mol from the main method on average (4.2% of their free energies' mean size). In 189 reactions with no outer waters, ωB97M-V by Psi4 was 0.9 kJ/mol from the main method on average (1.3% of their free energies' mean size).", "runs": "The runs below include those on rival forms, whose warnings needn't apply to the forms that are used."}, "doubts": ["Some of these results are doubtful; see the notes after them."], "results": [{"model": "with 12 outer waters", "equation": "[SiO₂(OH)₂]²⁻ + C₆H₆O₃ ⇌ [SiO₂(C₆H₅O₃)(OH)]²⁻ + H₂O", "known_error": "We found too few measured constants of this sort to check it. As a rough guide, this is the check of our binding constants. Against 553 binding constants that were measured, or follow from measured constants, ωB97M-V's values with 12 outer waters were 2.5 powers of ten off on average (50% of their mean size), with a mean error of +1.8.", "scatter": "Independent searches of one solute's outer waters scatter by about 6 kJ/mol, which here is a standard deviation of about 1.3 in the value.", "log₁₀ K of exchange": {"ωB97M-V": 1.0, "PBE0-D3(BJ)": 0.2, "r²SCAN-D4": -0.3, "CCSD(T)": 1.2}, "agreement": "The 4 methods differ in sign, and span 1.5, or 150% of ωB97M-V's value. They share the structures and the model of the water, whose errors aren't in that spread."}, {"model": "with no outer waters", "equation": "[SiO₂(OH)₂]²⁻ + C₆H₆O₃ ⇌ [SiO₂(C₆H₅O₃)(OH)]²⁻ + H₂O", "known_error": "We found too few measured constants of this sort to check it. As a rough guide, this is the check of our binding constants. Against 553 binding constants that were measured, or follow from measured constants, ωB97M-V's values with no outer waters were 9.3 powers of ten off on average (185% of their mean size), with a mean error of +9.3.", "log₁₀ K of exchange": {"ωB97M-V": -1.7, "PBE0-D3(BJ)": -2.4, "r²SCAN-D4": -2.0, "LC-ωPBE-D3(BJ)": -2.0, "CCSD(T)": -1.5}, "agreement": "The 5 methods agree in sign, and span 0.9, or 53% of ωB97M-V's value. They share the structures and the model of the water, whose errors aren't in that spread.", "in_another_continuum": {"ωB97M-V in C-PCM": -2.3}}], "free_energy's_parts_kJ_per_mol": {"ωB97M-V energy in a vacuum": -68.3, "ωB97M-V SMD solvation": 58.4, "B3LYP-D4 nuclear motion, with spin and symmetry": 19.8, "total with no outer waters": 10.0, "ωB97M-V change to the model with outer waters": -15.5, "total with 12 outer waters": -5.5}, "species": [{"species": "[SiO₂(OH)₂]²⁻", "spin": "singlet", "coordination_number": 4, "shape": "tetrahedral", "bonds_to_the_centre": [{"donor": "O", "B3LYP-D4_lengths_Å": [1.593, 1.598], "ωB97M-V_bond_orders": [1.0, 1.0]}, {"donor": "OH", "B3LYP-D4_lengths_Å": [1.719, 1.719], "ωB97M-V_bond_orders": [0.59, 0.59]}], "ωB97M-V_charges_e": {"Si": 1.77, "OH, on average": -0.59, "O, on average": -1.3}, "most_positive_proton": {"on": "O", "ωB97M-V_charge_e": 0.391, "B3LYP-D4_bond_length_Å": 0.967}, "ωB97M-V_levels_eV": {"highest filled": -8.659, "lowest empty": 0.927}, "ωB97M-V_dipole_D": 7.81, "ωB97M-V_SMD_solvation_energy_kJ_per_mol": -1032.9, "CCSD_T1_diagnostic": 0.0175, "B3LYP-D4_zero_point_energy_kJ_per_mol": 88.7, "symmetry_number": 2, "searched": {"relaxations by the learned potential": 264, "constitutions ranked by DFT": 9, "forms that DFT began to relax": 7}, "its_clusters_with_outer_waters": [{"hydrogen_bonds_given_to_the_outer_waters": 2, "hydrogen_bonds_taken_from_them": 8, "ωB97M-V_charge_on_them_e": -0.68, "B3LYP-D4_bonds_to_the_centre_Å": {"O": [1.605, 1.613], "OH": [1.678, 1.679]}, "ωB97M-V_chemical_potential_less_that_with_no_outer_waters_kJ_per_mol": -88.7}, {"hydrogen_bonds_given_to_the_outer_waters": 2, "hydrogen_bonds_taken_from_them": 8, "ωB97M-V_charge_on_them_e": -0.65, "B3LYP-D4_bonds_to_the_centre_Å": {"O": [1.605, 1.615], "OH": [1.678, 1.683]}, "ωB97M-V_chemical_potential_less_that_with_no_outer_waters_kJ_per_mol": -84.2}, {"hydrogen_bonds_given_to_the_outer_waters": 2, "hydrogen_bonds_taken_from_them": 8, "ωB97M-V_charge_on_them_e": -0.67, "B3LYP-D4_bonds_to_the_centre_Å": {"O": [1.61, 1.61], "OH": [1.667, 1.688]}, "ωB97M-V_chemical_potential_less_that_with_no_outer_waters_kJ_per_mol": -87.5}]}, {"species": "C₆H₆O₃", "spin": "singlet", "the_ligands'_movable_protons_are_on": {"phenolic O": 1}, "most_positive_proton": {"on": "O", "ωB97M-V_charge_e": 0.414, "B3LYP-D4_bond_length_Å": 0.978}, "ωB97M-V_most_negative_donor's_charge_e": -0.65, "ωB97M-V_levels_eV": {"highest filled": -8.84, "lowest empty": 0.68}, "ωB97M-V_dipole_D": 6.13, "ωB97M-V_SMD_solvation_energy_kJ_per_mol": -30.5, "CCSD_T1_diagnostic": 0.0155, "B3LYP-D4_zero_point_energy_kJ_per_mol": 293.5, "symmetry_number": 1, "searched": {"relaxations by the learned potential": 132, "constitutions ranked by DFT": 2, "forms that DFT began to relax": 2}, "its_clusters_with_outer_waters": [{"hydrogen_bonds_given_to_the_outer_waters": 1, "hydrogen_bonds_taken_from_them": 3, "ωB97M-V_charge_on_them_e": -0.08, "ωB97M-V_chemical_potential_less_that_with_no_outer_waters_kJ_per_mol": 12.6}, {"hydrogen_bonds_given_to_the_outer_waters": 1, "hydrogen_bonds_taken_from_them": 4, "ωB97M-V_charge_on_them_e": -0.12, "ωB97M-V_chemical_potential_less_that_with_no_outer_waters_kJ_per_mol": 14.4}, {"hydrogen_bonds_given_to_the_outer_waters": 1, "hydrogen_bonds_taken_from_them": 3, "ωB97M-V_charge_on_them_e": -0.07, "ωB97M-V_chemical_potential_less_that_with_no_outer_waters_kJ_per_mol": 21.1}]}, {"species": "[SiO₂(C₆H₅O₃)(OH)]²⁻", "spin": "singlet", "coordination_number": 4, "shape": "tetrahedral", "bonds_to_the_centre": [{"donor": "phenolic O of C₆H₅O₃", "B3LYP-D4_lengths_Å": [1.75], "ωB97M-V_bond_orders": [0.51]}, {"donor": "O", "B3LYP-D4_lengths_Å": [1.587, 1.589], "ωB97M-V_bond_orders": [1.02, 1.02]}, {"donor": "OH", "B3LYP-D4_lengths_Å": [1.706], "ωB97M-V_bond_orders": [0.61]}], "ωB97M-V_charges_e": {"Si": 1.77, "C₆H₅O₃": -0.64, "OH": -0.57, "O, on average": -1.28}, "most_positive_proton": {"on": "O", "ωB97M-V_charge_e": 0.393, "B3LYP-D4_bond_length_Å": 0.968}, "ωB97M-V_levels_eV": {"highest filled": -8.534, "lowest empty": 0.927}, "ωB97M-V_dipole_D": 23.81, "ωB97M-V_SMD_solvation_energy_kJ_per_mol": -974.1, "CCSD_T1_diagnostic": 0.0167, "B3LYP-D4_zero_point_energy_kJ_per_mol": 323.0, "symmetry_number": 1, "searched": {"relaxations by the learned potential": 176, "constitutions ranked by DFT": 9, "forms that DFT began to relax": 9}, "other_forms": [{"form": "[Si(C₆H₅O₃)(OH)₅]²⁻", "spin": "singlet", "shape": "octahedral", "donors": {"phenolic O of C₆H₅O₃": 1, "OH": 5}, "free_energy_above_it_with_no_outer_waters_kJ_per_mol": {"ωB97M-V": 23.4, "PBE0-D3(BJ)": 28.7, "r²SCAN-D4": 18.3, "LC-ωPBE-D3(BJ)": 31.1}}], "B3LYP-D4_harmonic_wavenumbers_cm⁻¹": "51 83 88 121 136 180 188 235 270 294 339 355 370 422 427 480 520 538 552 580 609 710 741 771 848 866 870 919 935 971 1037 1053 1056 1098 1211 1240 1291 1368 1406 1415 1425 1473 1578 1630 1662 3036 3105 3177 3216 3242 3814", "B3LYP-D4_atoms_Å": "Si 0.000 0.000 0.000; C 1.875 -2.753 -1.739; C 1.190 -1.892 -2.740; O 0.971 -2.535 -3.919; C 0.381 -1.912 -4.948; C -0.004 -0.616 -4.883; C 0.203 0.154 -3.676; O -0.108 1.365 -3.582; C 0.812 -0.583 -2.567; O 1.037 0.059 -1.409; H 1.205 -3.560 -1.399; H 2.180 -2.163 -0.868; H 2.762 -3.223 -2.194; H 0.264 -2.563 -5.815; H -0.473 -0.146 -5.749; O -1.213 1.132 -0.397; O -0.704 -1.422 0.043; O 0.907 0.549 1.183; H -0.903 2.049 -0.370", "forms_compared_with_outer_waters": {"about": "Each is from its own search, and as DFT left it. Their free energies are by ωB97M-V and the learned potential's vibrations, and are unsure by about 10 kJ/mol. ", "forms": [{"form": "[SiO₂(C₆H₅O₃)(OH)]²⁻", "spin": "singlet", "shape": "tetrahedral", "donors": {"phenolic O of C₆H₅O₃": 1, "OH": 1, "O": 2}, "free_energy_kJ_per_mol": 0}, {"form": "[Si(C₆H₅O₃)(OH)₅]²⁻", "spin": "singlet", "shape": "octahedral", "donors": {"phenolic O of C₆H₅O₃": 1, "OH": 5}, "free_energy_kJ_per_mol": 33}]}, "its_clusters_with_outer_waters": [{"hydrogen_bonds_given_to_the_outer_waters": 1, "hydrogen_bonds_taken_from_them": 8, "ωB97M-V_charge_on_them_e": -0.7, "B3LYP-D4_bonds_to_the_centre_Å": {"phenolic O of C₆H₅O₃": [1.72], "O": [1.596, 1.596], "OH": [1.661]}, "ωB97M-V_chemical_potential_less_that_with_no_outer_waters_kJ_per_mol": -95.2}], "the_first_cluster's_B3LYP-D4_atoms_Å": "Si 0.000 0.000 0.000; C 2.381 -1.900 -2.187; C 1.579 -0.962 -3.015; O 1.503 -1.332 -4.316; C 0.810 -0.605 -5.204; C 0.174 0.541 -4.864; C 0.217 1.026 -3.504; O -0.334 2.097 -3.148; C 0.948 0.174 -2.575; O 1.024 0.537 -1.274; H 1.844 -2.853 -2.064; H 2.573 -1.476 -1.196; H 3.338 -2.113 -2.688; H 0.833 -1.042 -6.203; H -0.371 1.106 -5.621; O -1.343 0.975 -0.054; O -0.448 -1.500 -0.310; O 0.869 0.262 1.313; H -1.192 1.901 0.256; O 2.630 -2.686 2.742; H 3.048 -1.883 2.356; H 2.034 -3.007 2.022; O 1.192 2.496 2.575; H 1.073 2.223 3.511; H 1.043 1.634 2.057; O 0.800 3.943 -1.434; H 0.381 3.268 -2.018; H 1.661 3.529 -1.193; O 3.790 2.473 1.840; H 4.302 3.224 2.175; H 2.872 2.579 2.209; O -1.481 -2.379 -2.581; H -1.197 -3.303 -2.629; H -1.066 -2.031 -1.736; O 3.420 -0.370 1.393; H 2.445 -0.134 1.311; H 3.831 0.472 1.658; O 0.477 -0.990 3.595; H 1.202 -1.646 3.538; H 0.547 -0.522 2.708; O 0.902 -3.504 0.722; H 0.214 -4.058 1.118; H 0.402 -2.719 0.328; O -0.729 3.538 0.826; H -0.090 3.289 1.531; H -0.165 3.757 0.044; O -2.565 -2.415 1.010; H -3.273 -2.478 0.354; H -1.782 -2.046 0.504; O 0.897 1.244 5.093; H 0.793 0.375 4.621; H 1.758 1.188 5.534; O 3.057 2.397 -0.861; H 2.424 1.649 -0.911; H 3.349 2.433 0.078"}], "notes_on_the_results": {"doubts": ["[SiO₂(C₆H₅O₃)(OH)]²⁻: In a cluster with outer waters: It has an imaginary wavenumber of 107i cm⁻¹, which was counted as real, so it may not be a minimum."]}, "run_times": ["a search by a learned potential (OrbMol-v2, with a cheap continuum), with single points by B3LYP-D4 in C-PCM water in PySCF, 3 runs (3 to 15 atoms): 18 to 154 s each on 8 vCPUs (AMD EPYC, Intel Xeon).", "relaxation of the likeliest forms by B3LYP-D4 in C-PCM water, in PySCF, 4 runs (3 to 15 atoms): 17 to 198 s each on 4 vCPUs (AMD EPYC, Intel Xeon).", "a search by a learned potential (OrbMol-v2, with a cheap continuum), with single points and forces by B3LYP-D4 in C-PCM water in PySCF, 2 runs (13 to 25 atoms): 115 to 588 s each on 8 vCPUs (AMD EPYC).", "vibrations by B3LYP-D4 in C-PCM water, in PySCF, 2 runs (3 to 7 atoms): 5 to 53 s each on 4 vCPUs (AMD EPYC).", "def2-TZVPD single points in PySCF, in four functionals in SMD water, and in ωB97M-V also in C-PCM and a vacuum, 5 runs (3 to 19 atoms): 11 to 1,463 s each on 4 vCPUs (AMD EPYC, Intel Xeon).", "a search for forms with more bound waters by a learned potential (OrbMol-v2, with a cheap continuum), with single points by B3LYP-D4 in C-PCM water in PySCF (13 atoms): 33 s on 8 vCPUs (AMD EPYC).", "a search of outer waters by a learned potential (OrbMol-v2, with a cheap continuum), 8 runs (43 to 61 atoms): 520 to 1,196 s each on 32 vCPUs (AMD EPYC, Intel Xeon).", "relaxation with outer waters by B3LYP-D4 in C-PCM water, in PySCF, 7 runs (43 to 55 atoms): 577 to 1,036 s each on 16 vCPUs (AMD EPYC).", "vibrations with outer waters by B3LYP-D4 in C-PCM water, in PySCF, 12 runs (43 to 55 atoms): 1,224 to 1,918 s each on 32 vCPUs (AMD EPYC, Intel Xeon).", "def2-TZVPD single points in PySCF, in three functionals in SMD water, 6 runs (43 to 51 atoms): 539 to 1,669 s each on 16 vCPUs (AMD EPYC, Intel Xeon).", "vibrations by B3LYP-D4 in C-PCM water, in PySCF, 3 runs (15 to 25 atoms): 159 to 857 s each on 16 vCPUs (AMD EPYC).", "relaxation of the likeliest forms by B3LYP-D4 in C-PCM water, in PySCF (25 atoms): 588 s on 8 vCPUs (AMD EPYC).", "def2-TZVPD single points in PySCF, in four functionals in SMD water, and in ωB97M-V also in C-PCM and a vacuum (25 atoms): 710 s on 8 vCPUs (Intel Xeon).", "def2-TZVPD single points in PySCF, in three functionals in SMD water, 2 runs (55 to 61 atoms): 868 to 2,251 s each on 32 vCPUs (Intel Xeon).", "relaxation with outer waters by B3LYP-D4 in C-PCM water, in PySCF (61 atoms): 1,477 s on 32 vCPUs (AMD EPYC)."]}